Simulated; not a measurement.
{"formula": "CuAu6Sn", "space_group": "P4/mmm", "property": "relaxed structure and formation energy", "method": {"name": "r²SCAN", "program": "dft", "known_error": "On alloys and other crystals with few anions or none in our tests, it missed measured formation enthalpies by 0.05 eV per atom and volumes by 1.5% on average. Its competing phases and elements may have used any of our builds. Put on one zero, their energies agreed within 0.13 meV per atom in nine of ten, but about one magnetic run in fifty ended in another state."}, "notes": ["A learned potential took the relaxation's first steps, and DFT finished it. No distortion of lower symmetry was looked for, except any that an order of spins or orbitals brings, so the crystal may be unstable against one.", "The values with spin–orbit coupling rest on a further run, with no atom moved. All the others leave it out.", "The hull is built from a list of measured and predicted phases of these elements, in the same method. Most of those were relaxed by a learned potential and then loosely by DFT, which in a few left the potential's cell as it was.", "In our tests the cohesive energies of 22 transition metals missed by 0.4 eV per atom on average, and a compound carries its elements' errors in proportion.", "The states at the Fermi level are averaged over about 0.1 eV.", "A label such as Au1 counts that element's sites, in the structure's order.", "The formation energy is relative to fcc Cu, fcc Au and grey Sn.", "Our list of phases has no other structure of this formula, so none was compared.", "r²SCAN puts grey tin, the reference for Sn, about 0.1 eV per atom too far below white tin, the metal (against the real difference in Mehl et al., arXiv:2010.07168). So a metal's formation energy can be about 0.1 eV too high for each Sn atom, as our fit to measured intermetallics also finds, with a wide scatter. That changes its energy above the hull only where elemental Sn is a competing phase."], "structure": {"cell": {"a": 4.168, "c": 8.084}, "sites": [["Cu", "1a", 0, 0, 0], ["Au", "1c", 0.5, 0.5, 0], ["Au", "1d", 0.5, 0.5, 0.5], ["Au", "4i", 0, 0.5, 0.2333], ["Sn", "1b", 0, 0, 0.5]], "relaxed_in": "r²SCAN", "before_relaxation": {"source": "a calculated one from the Alexandria database", "space_group": "P4/mmm", "cell": {"a": 4.122, "c": 8.607}, "sites": [["Cu", "1a", 0, 0, 0], ["Au", "1c", 0.5, 0.5, 0], ["Au", "1d", 0.5, 0.5, 0.5], ["Au", "4i", 0, 0.5, 0.2317], ["Sn", "1b", 0, 0, 0.5]]}}, "values": {"formation_energy_eV_per_atom": 0.017, "energy_above_hull_meV_per_atom": 67, "cohesive_energy_eV_per_atom": 3.44, "band_gap_eV": 0.0, "states_at_fermi_level_per_eV_per_atom": 0.34, "unenhanced_sommerfeld_coefficient_mJ_per_K2_per_mol_of_atoms": 0.8, "density_g_per_cm3": 16.13, "volume_Å3_per_atom": 17.55, "magnetic_order": "none", "formation_energy_with_spin_orbit_eV_per_atom": 0.019, "band_gap_with_spin_orbit_eV": 0.0, "states_at_fermi_level_with_spin_orbit_per_eV_per_atom": 0.36, "dimensions_of_bonding": 3, "is_polar": false, "nearest_neighbours_Å": {"Au–Au": 2.81, "Cu–Au": 2.81, "Au–Sn": 2.95}, "neighbours": {"Cu": "12 Au (8 at 2.81 and 4 at 2.95 Å) [cuboctahedron]", "Au1": "8 Au at 2.81 Å and 4 Cu at 2.95 Å [cuboctahedron]", "Au2": "4 Sn at 2.95 Å and 8 Au at 3.00 Å [cuboctahedron]", "Au3": "2 Cu at 2.81 Å, 8 Au (2 at 2.81, 4 at 2.95 and 2 at 3.00 Å) and 2 Sn at 3.00 Å [cuboctahedron]", "Sn": "12 Au (4 at 2.95 and 8 at 3.00 Å) [cuboctahedron]"}, "lowest_mixture_of_other_formulas": [{"formula": "CuAu2", "space_group": "I4/mmm", "share_of_atoms": 0.375, "formation_energy_eV_per_atom": -0.046, "structure_is_from": "Alexandria"}, {"formula": "Au", "share_of_atoms": 0.375}, {"formula": "AuSn", "space_group": "P6_3/mmc", "share_of_atoms": 0.25, "formation_energy_eV_per_atom": -0.13, "structure_is_from": "the Materials Project"}], "energy_above_that_mixture_meV_per_atom": 67}, "notes_on_the_results": {"notes": ["No lower state came from starting with parallel spins."]}, "run_times": {"relaxation_and_ground_state": ["The learned potential PET-MAD, first guess at the structure, which DFT may not use (8 atoms): 13 s on 4 vCPUs (AMD EPYC).", "r²SCAN single point, 5 runs (8 atoms): from 6 s (216 k-points, light settings) to 18 s (600 k-points) on 4 vCPUs (Intel Xeon), summing to 60 s.", "r²SCAN relaxation (8 atoms, 294 k-points, 5 steps): 24 s on 4 vCPUs (Intel Xeon).", "r²SCAN single point with band energies (8 atoms, 300 k-points, bands at 160 k-points): 21 s on 4 vCPUs (Intel Xeon).", "r²SCAN single point with density of states (8 atoms, 128 k-points, 1,024-point k-mesh for the density of states): 15 s on 4 vCPUs (Intel Xeon).", "r²SCAN+SOC single point with density of states (8 atoms, 128 k-points, 1,024-point k-mesh for the density of states): 20 s on 16 vCPUs (Intel Xeon).", "Together these used 14 vCPU-minutes."]}}